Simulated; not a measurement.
{"formula": "BaBPO5", "space_group": "P3_121", "property": "vacancy", "of": {"defect": "B vacancy", "charge": 0}, "method": {"name": "r²SCAN supercell, relaxed in a fixed cell", "program": "dft", "known_error": "In 25 pure metals the vacancy's energy was 0.3 eV from the measured one on average and up to 1.1 eV off, and five vacancies other than O's in compounds with a gap were 0.2 to 1.1 eV too low; no alloy or metallic compound was checked, and of magnetic compounds only two oxides, whose O vacancies were 0.3 and 0.9 eV too high."}, "notes": ["It is in a supercell of 72 atoms that repeats every 10.0 Å.", "In the compound the chemical potential of B is at most its element's, and wherever it is lower, the vacancy costs less by as much.", "Only the neutral defect was calculated, though in a crystal with a gap a charged one may cost less.", "The remaining notes are on the crystal's structure and ground state.", "The gap in r²SCAN is typically 20 to 30% too narrow, by our tests."], "caution": "Some of these results are doubtful; see the notes after them.", "values": {"formation_energy_with_its_atom_put_in_its_element_eV": 9.19, "the_same_with_no_atom_moved_eV": 11.8, "element_as": "α-rhombohedral B (space group R-3m)", "change_of_net_moment_muB": 1.0}, "structure": {"cell": {"a": 7.136, "c": 6.996}, "sites": [["Ba", "3a", 0.3939, 0, "1/3"], ["B", "3a", 0.9068, 0, "1/3"], ["P", "3b", 0.389, 0, "5/6"], ["O", "3b", 0.9596, 0, "5/6"], ["O", "6c", 0.1391, 0.3216, 0.0368], ["O", "6c", 0.1432, 0.5702, 0.2994]], "relaxed_in": "r²SCAN", "starting_structure": "a calculated one from the Materials Project"}, "ground_state": {"method": "r²SCAN", "program": "dft", "energy_above_hull_meV_per_atom": 0, "magnetic_order": "none"}, "notes_on_the_results": {"notes": ["Relaxing moves the nearest atoms: 4 O by between 0.33 Å inwards and 0.64 Å outwards. That counts only the distance from the site, and the whole move is up to 1.21 Å. The distances that shorten by 0.4 Å or more, to under 3.6 Å, are 1 O–O from 2.38 to 1.33 Å, 1 B–O from 3.52 to 2.42 Å, 1 O–P from 3.53 to 3.06 Å, 1 B–O from 3.98 to 2.93 Å, 1 O–O from 3.69 to 2.71 Å, 1 O–O from 3.63 to 2.99 Å and 3 more, which may include new bonds. One further O atom moves by 0.6 Å.", "The crystal's gap in r²SCAN is 6.40 eV, and the vacancy leaves 1.0 empty states in it, about 1.7 eV above the valence band. Its filled levels lie up to about 0.3 eV above the valence band.", "Many real oxides, nitrides and halides trap a hole on one or two anions beside a cation's vacancy, and a functional without exact exchange tends to spread it. So such a vacancy's empty levels may lie much deeper in the gap, and nothing here shows that it is a shallow acceptor.", "A learned potential (PET-OMat) gave DFT its first guess. It also pushed the atoms around this vacancy to look for other minima, and the lowest that it reached in that way led DFT to the form that counts. Such a search can miss a still lower one. Six further starting structures for DFT had a new bond between two of the vacancy's anions, or one anion moved into the empty site. Those gave no clearly lower form. Also relaxed: the same site from a starting structure with an anion in the empty site, 0.09 eV higher (its largest move is O's 1.21 Å and its shortest new contact is O–O at 1.33 Å); the same site from a starting structure with bonded anions, 0.78 eV higher (its largest move is O's 0.71 Å and its shortest new contact is O–O at 1.47 Å); the same site from a starting structure with an anion in the empty site, 0.88 eV higher (its largest move is O's 0.70 Å and its shortest new contact is O–O at 1.47 Å); the same site from a starting structure with bonded anions, 1.28 eV higher; the same site from its first guess, 1.51 eV higher; the same site from a starting structure with bonded anions, 2.88 eV higher."]}, "run_times": {"this_property": ["The learned potential PET-OMat, relaxations of a supercell with a vacancy (71 atoms, 1 defect position): 1.8 min on 16 vCPUs (AMD EPYC).", "r²SCAN relaxation in a fixed cell, 21 runs (9 k-points): from 21 s (71 atoms, 11 steps) to 2.6 min (71 atoms, spin-polarised, 11 steps) on 16 vCPUs, summing to 21 min.", "r²SCAN single point, 25 runs (71 atoms, spin-polarised): from 17 s (9 k-points) to 1.8 min (3×3×3 k-mesh) on 16 vCPUs, summing to 22 min.", "r²SCAN single point, 2 runs (24 atoms): 20 s (3×3×3 k-mesh) and 38 s (81 k-points) on 4 vCPUs (Intel Xeon).", "Together these used 12 vCPU-hours.", "Its runs, timed or not, include those on the perfect crystal, but not any shared ones behind its element's energy."]}}